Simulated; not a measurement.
{"formula": "K4Hf5O12", "space_group": "P-3m1", "property": "large polarons", "method": {"name": "r²SCAN, by Fröhlich's model and Feynman's solution of it, from the band masses, the Born charges and the vibrations at Γ", "program": "dft", "known_error": "In our tests on six simple semiconductors and halides, the electrons' coupling lay within 20% of the value that follows from measurements in five (listed by Devreese, arXiv:cond-mat/0004497) and was half of it in CuCl (whose measured phonon we took from memory), and holes, edges of d or f bands and compounds of Pb, Bi or Po weren't tested."}, "notes": ["Spin–orbit coupling is left out. Where an edge is made of the levels of Hf, other than s levels, it can change that carrier's mass severalfold, and the other values change with the mass.", "Masses are in electron masses, at the polar phonons' energy from each band edge, and α is the Fröhlich coupling. The model leaves out short-range forces, which can trap a carrier whatever its α.", "The remaining notes are on the crystal's structure and ground state.", "The gap in r²SCAN is typically 20 to 30% too narrow, by our tests."], "caution": "Some of these results are doubtful; see the notes after them.", "structure": {"cell": {"a": 5.786, "c": 10.372}, "sites": [["K", "2c", 0, 0, 0.3221], ["K", "2d", "1/3", "2/3", 0.1126], ["Hf", "1a", 0, 0, 0], ["Hf", "2d", "1/3", "2/3", 0.4762], ["Hf", "2d", "1/3", "2/3", 0.7835], ["O", "6i", 0.1651, 0.8349, 0.8787], ["O", "6i", 0.4904, 0.5096, 0.6227]], "relaxed_in": "r²SCAN", "starting_structure": "a calculated one from the Materials Project"}, "values": {"electron_frohlich_coupling": 3.25, "electron_polaron_binding_meV": 221, "electron_polaron_mass_m_e": 2.6, "hole_frohlich_coupling": 4.99, "hole_polaron_binding_meV": 349, "hole_polaron_mass_m_e": null, "mean_longitudinal_polar_phonon_meV": 65}, "ground_state": {"method": "r²SCAN", "program": "dft", "energy_above_hull_meV_per_atom": 0, "magnetic_order": "none"}, "notes_on_the_results": {"notes": ["ε∞ is 3.67 and ε₀ is 15.0, and 1/ε∞ − 1/ε₀, as a mean over directions, is 0.206. The longitudinal polar modes that screen most lie between 30 and 94 meV. One mean stands for them only roughly.", "Electrons, at Γ: the conductivity mass is 1.3, and α uses ⟨√m⟩² = 1.1. Summed over the polar modes, α is 3.25, and with a mean phonon of 65 meV the length √(ħ/2mω) is 7.3 Å. The polaron is bound by 221 meV, and its mass is 2.6.", "Holes, at Γ: the conductivity mass is 2.3, and α uses ⟨√m⟩² = 2.6. Summed over the polar modes, α is 4.99, and with a mean phonon of 65 meV the length √(ħ/2mω) is 4.7 Å. The polaron is bound by 349 meV, and its mass is 15. With the band's anisotropy, the coupling adds to the polaron's mass, to first order, as α = 6.57 would in a round band. By direction and band, the masses run from about 1.4 to 31 or more, so one mass stands for them only roughly. The polaron's mass counts as no value, since at so strong a coupling it rises steeply with any error in α, and the carrier may trap itself.", "Each band within 0.12 eV of an edge is calculated out to 0.4 Å⁻¹ from it, and interpolated smoothly between the calculated directions. The conductivity mass is from the carriers' mean squared speed in those bands, by Boltzmann's weights. Their kT is set to two fifths of the phonons' energy, so that a parabolic band's current would be carried at that energy.", "For the coupling and the range of masses, a band is taken as a parabola in each direction, which understates α and the polaron's mass where it flattens further out. Where it doesn't reach the phonons' energy, the parabola is fitted where it comes nearest to that, and is rough. In the coupling, a split-off band counts by its Boltzmann factor at 300 K, or is left out if it's over 0.04 eV away and flat in some direction. A polaron's mass is the conductivity mass times the factor that Feynman's whole solution gives for the ellipsoid that best fits its band.", "The lowest vibration at Γ, at 5 cm⁻¹, is too near zero to tell whether the crystal would distort."]}, "run_times": {"this_property": ["r²SCAN DFPT Γ-point phonons, permittivity and Born charges with their ground state (21 atoms, 36 k-points, further k-points of its own for the field's response): 4.2 min on 4 vCPUs (Intel Xeon Platinum 8488C).", "r²SCAN single point with band energies (21 atoms, 36 k-points, bands at 56 k-points): 11 s on 16 vCPUs (AMD EPYC).", "Together these used 20 vCPU-minutes."]}}